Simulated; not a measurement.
{"formula": "As2S3", "space_group": "P-1", "property": "point defect", "of": {"defect": "Ge on As's site", "site": ["As", "2i", 0.0648, 0.1369, 0.3318]}, "method": {"name": "DD-RSH-CAM supercell at one k-point, with the atoms held where r²SCAN+rVV10 left them after a search in PBEsol, and corrected for its size", "program": "VASP 6.6.1, with our DFT code for the band gap and the permittivities, and pydefect 0.10.1 for the correction", "known_error": "Seventeen donors' levels were 0.19 eV from measured ones on average, but the six deeper than 0.1 eV were 0.4 off and the worst 1.7."}, "notes": ["VASP then ran DD-RSH-CAM on four of the defect's structures and on the perfect cell, with the atoms held. Those are the states that were stable in r²SCAN or might become so, and the hybrid hasn't tested any other charge. The valence-band top is the perfect cell's highest level, moved by r²SCAN's step from its k-point to the true top, and the gap of 3.0 eV is DD-RSH-CAM's by our DFT code. DD-RSH-CAM's share of exact exchange falls from 100% at short range to 16% at long range, which is the inverse of the crystal's electronic permittivity, and is half way between at 0.4 Å.", "Only the nearest neighbours are listed, so longer bonds may be left out.", "The remaining notes are on the crystal's structure and ground state.", "A real form can lie above another if it is made at high pressure or temperature. DFT can also misrank two forms, as r²SCAN puts rutile above anatase, and hcp Co above bcc.", "The gap in r²SCAN+rVV10 is typically 20 to 30% too narrow, by our tests."], "caution": "Some of these results are doubtful; see the notes after them.", "values": {"host_band_gap_eV": 3.03, "stable_charges": [1, 0, -1], "transition_levels": [{"charges": "+1/0", "above_valence_band_eV": 0.44, "below_conduction_band_eV": 2.6}, {"charges": "0/-1", "above_valence_band_eV": 1.25, "below_conduction_band_eV": 1.79}]}, "structure": {"cell": {"a": 5.759, "b": 8.807, "c": 10.266, "alpha": 77.9, "beta": 76.19, "gamma": 89.85}, "sites": [["As", "2i", 0.0648, 0.1369, 0.3318], ["As", "2i", 0.1881, 0.8271, 0.1626], ["As", "2i", 0.3766, 0.6764, 0.8339], ["As", "2i", 0.3911, 0.3616, 0.6723], ["S", "2i", 0.0543, 0.2759, 0.6262], ["S", "2i", 0.0985, 0.0804, 0.1213], ["S", "2i", 0.2475, 0.4236, 0.881], ["S", "2i", 0.2427, 0.3802, 0.2523], ["S", "2i", 0.311, 0.7761, 0.6228], ["S", "2i", 0.4986, 0.1182, 0.7556]], "relaxed_in": "r²SCAN+rVV10", "starting_structure": "a measured one from the Crystallography Open Database"}, "ground_state": {"method": "r²SCAN+rVV10", "program": "our DFT code", "energy_above_hull_meV_per_atom": 6, "magnetic_order": "none"}, "notes_on_the_results": {"notes": ["Charges from +1 to −1 were calculated, in a supercell of 60 atoms whose images lie 10.5 Å apart. There, at one mean-value k-point, away from Γ, VASP relaxed nine defect structures with PBEsol, and then, with r²SCAN+rVV10, the best at each charge that the defect held. A relaxation stops, often at its first step in the second functional, once it is predicted to gain under 4 meV more in the first or 8 meV in the second, and that gain is counted. One that runs out of steps may have up to 50 meV left. The size correction (after Kumagai and Oba) uses a static permittivity of 5.6 to 9.5 by axis. Of three sites it is on the one that is lowest at a charge of −1, by 0.03 and 0.08 eV in PBEsol. Its other charges were started only there, and on another site its levels may differ. Of the four sites that As has, only three were calculated.", "As the Fermi level rises through the gap, the defect's charge goes from +1 to 0, then −1. (+1/0) lies 0.44 eV above the valence-band top and 2.60 eV below the conduction-band bottom. (0/−1) lies 1.25 eV above the valence-band top and 1.79 eV below the conduction-band bottom.", "Counting from the valence-band top, the study from r²SCAN+rVV10's energies, in HSE06's gap of 2.6 eV, has (+1/0) unsettled at 0.15 eV; (0/−1) at 0.98 eV. That puts (0/−1) 1.66 eV below HSE06's conduction-band bottom. That study's energy at a charge of 0 isn't plain r²SCAN's, whose self-interaction tends to spread a carrier. The trapped hole's energy is taken from its orbital, as calculated in the same structure without that carrier.", "At a charge of −1, it has 3 S at 2.39 Å, where As had 3 S at 2.28 Å. At a charge of 0, with one unpaired electron and 42% of the atoms' spin on one Ge, it has 3 S at 2.28 Å, where As had 3 S at 2.28 Å. At a charge of +1, it has 3 S at 2.18 to 2.20 Å, where As had 3 S at 2.28 Å, and lies 0.5 Å off the site.", "At a charge of +1, DD-RSH-CAM leaves a force of 0.8 eV/Å, net of any in the perfect cell, on an atom, so that state might gain up to some tenths of an eV by relaxing. With self-interaction taken out, the study in r²SCAN traps a hole 0.98 eV from the valence-band top, at a charge of 0. Methods can differ by half an eV or more on such a carrier, even on one structure.", "The remaining notes are on the crystal's structure and ground state.", "The crystal lies 6 meV per atom above another structure of this formula, a measured one (COD 9008211) in space group P2_1/c."]}, "run_times": {"this_property": ["Our DFT code, r²SCAN DFPT permittivity and Born charges with their ground state (20 atoms, 36 k-points, further k-points of its own for the field's response): 44 s on 16 vCPUs (AMD EPYC).", "Our DFT code, RPA@r²SCAN dielectric matrix at one q-point with its ground state (20 atoms, 2 k-points, 2,060 empty bands, 150 eV screening cutoff): 2.1 min on 16 vCPUs (AMD EPYC).", "Our DFT code, DD-RSH-CAM single point (20 atoms, 24 k-points): 2.8 min on 32 vCPUs (AMD EPYC).", "Our DFT code, DD-RSH-CAM's screened stand-in single point with band energies (20 atoms, 24 k-points, bands at 4 k-points): 3.7 min on 32 vCPUs (AMD EPYC).", "Our DFT code, r²SCAN single point (20 atoms, 24 k-points): 14 s on 4 vCPUs (AMD EPYC).", "Our DFT code, r²SCAN single point (20 atoms, 84 k-points): 11 s on 16 vCPUs (AMD EPYC).", "Our DFT code, r²SCAN single point with band energies, 4 runs (20 atoms): from 8 s (24 k-points, bands at 30 k-points) to 17 s (24 k-points, bands at 85 k-points) on 16 vCPUs (AMD EPYC), summing to 44 s.", "Our DFT code, HSE06 single point with band energies (20 atoms, 24 k-points, bands at 3 k-points): 2.2 min on 32 vCPUs (AMD EPYC).", "Our DFT code, r²SCAN DFPT Γ-point phonons, permittivity and Born charges with their ground state (20 atoms, 36 k-points, further k-points of its own for the field's response): 1.7 min on 16 vCPUs (AMD EPYC).", "pydefect, finite-size charge corrections, 16 runs: 2 to 3 s each on 4 vCPUs, summing to 37 s.", "Its runs, timed or not, include those on the perfect crystal, and the semilocal search for the defect's structures."]}}